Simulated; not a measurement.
{"formula": "InAlP2", "space_group": "P-4m2", "property": "a dopant's or impurity's charge states, levels and formation energy", "of": {"defect": "Er on In's site"}, "series": ["Guests on In's site in InAlP2 (P-4m2)", "Er on In's site in different crystals"], "results": {"r²SCAN": {"method": {"name": "r²SCAN supercell at one k-point, searched from several starting structures in PBEsol, corrected for its size, and set against HSE06's band edges, with the energies of the states that are stable or nearly so from a larger supercell of 96 atoms, with the 4f electrons of Er held in the core, as many as Er³⁺ has", "program": "VASP 6.6.1 for the supercells and the alignment of the band edges, and our DFT code for the host's permittivities, gap in HSE06 and competing phases, with our own scripts for the search, the relaxations and the size correction", "known_error": "As it's run here, against 16 measured levels of s and p elements on a site (12 in Si or Ge), this method was 0.09 eV off on average, or 7% of the gap (34% at worst), where guessing mid-gap is 31% off. That passed our mark. It gave no value for 2 more. The tests of the method as it's run here weren't blind: the calculation, and our rules for which values count, were refined after results on those cases had been seen, though nothing was fitted to them. Any level at which the 4f shell of Er gains or loses an electron is missing, and so is any charge that needs one. Formation energies were checked only for 8 interstitial 3d metals in Si, and were 0.43 eV (16%) from measured ones on average, and mostly too low.", "formation_energies": "They are VASP's, all raised by 0.07 eV, which is our DFT code's difference from it on single points at a charge of 0, each with its own elements. That is because VASP's PAW files here are lighter."}, "values": {"host_band_gap_in_HSE06_eV": 2.27, "stable_charges": [0], "transition_levels": [], "formation_energy_with_fermi_level_at_valence_band_top_eV": {"0": 1.78}, "formation_energy_with_fermi_level_in_mid_gap_eV": 1.78, "growth_for_these_energies": {"favours_the_defect": "most", "chemical_potentials_from_elements_at_0_K_eV": {"Er": -3.66, "In": -0.76}, "in_equilibrium_with": ["the phases into which the crystal would decompose, in its place", "solid InP from the Materials Project", "solid ErP from the Materials Project"]}}, "bader_charges": {"method": "Bader's partition of r²SCAN's density in our DFT code, on VASP's structures and spins, in units of e. They are usually much smaller than formal charges.", "by_the_cell's_charge": {"0": {"guest": 1.77, "atom_that_it_replaces": 0.97, "nearest_neighbours": [{"element": "P", "count": 4, "mean_charge": -1.79, "in_the_perfect_crystal": -1.58}]}}}, "second_code": {"method": "Our DFT code repeated the stable states in r²SCAN as single points on VASP's structures and spins, with its own PAW files and its own energies of the elements. It then searched each for a lower electronic state, with the spin free and the atoms held. The structures, the band edges, any change in a larger supercell and any hydrogen-like estimate are taken from the first calculation, so those aren't checked.", "formation_energy_from_the_elements_in_mid_gap": {"VASP_eV": -1.19, "dft_eV": -1.12, "difference_as_percent": 6.2}, "search_by_charge": {"0": "It found no state more than 0.05 eV lower."}}}, "HSE06": {"method": {"name": "HSE06 supercell at one k-point, with the atoms relaxed from where r²SCAN left them after a search in PBEsol, and corrected for its size, with r²SCAN's changes of energy in a larger supercell of 96 atoms, with the 4f electrons of Er held in the core, as many as Er³⁺ has", "program": "Our DFT code, after the semilocal runs in VASP 6.6.1, with our own scripts for the search, the relaxations and the size correction", "known_error": "As it's run here, against 18 measured levels of s and p elements on a site (13 in Si or Ge), this method was 0.08 eV off on average, or 9% of the gap (36% at worst), and mostly too high, where guessing mid-gap is 32% off. That passed our mark. The tests of the method as it's run here weren't blind: the calculation, and our rules for which values count, were refined after results on those cases had been seen, though nothing was fitted to them. Any level at which the 4f shell of Er gains or loses an electron is missing, and so is any charge that needs one."}, "values": {"host_band_gap_eV": 2.27, "stable_charges": [0], "transition_levels": []}}, "DD-RSH-CAM": {"method": {"name": "DD-RSH-CAM supercell at one k-point, with the atoms relaxed from where r²SCAN left them after a search in PBEsol, and corrected for its size, with r²SCAN's changes of energy in a larger supercell of 96 atoms, with the 4f electrons of Er held in the core, as many as Er³⁺ has", "program": "Our DFT code, after the semilocal runs in VASP 6.6.1, with our own scripts for the search, the relaxations and the size correction", "known_error": "As it's run here, against 16 measured levels of s and p elements on a site (13 in Si or Ge), this method was 0.10 eV off on average, or 10% of the gap (42% at worst), and mostly too high, where guessing mid-gap is 31% off. That passed our mark. It gave no value for 2 more. The tests of the method as it's run here weren't blind: the calculation, and our rules for which values count, were refined after results on those cases had been seen, though nothing was fitted to them. Any level at which the 4f shell of Er gains or loses an electron is missing, and so is any charge that needs one."}, "values": {"host_band_gap_eV": 2.37, "stable_charges": [0], "transition_levels": []}}}, "agreement": "The functionals r²SCAN, HSE06 and DD-RSH-CAM agree that this defect stays neutral, with no donor or acceptor level. These results aren't independent: the hybrids start from r²SCAN's structures and spins, or from each other's, and try no other charge, and r²SCAN takes HSE06's band edges.", "formation_energy_from_the_elements_in_mid_gap": {"about": "The guest comes from its element at 0 K, and any atom that it replaces returns to its own, so no compound limits their chemical potentials. The Fermi level is in the middle of HSE06's gap, and each method has its own lowest charge there. The elements have r²SCAN's structures and magnetic orders in each method, but for weak moments and moves worth under 0.05 eV, and any change that r²SCAN found in a larger supercell is added in each. Unless it's noted otherwise, the r²SCAN and rev-vdW-DF2 values are VASP's, shifted by our DFT code's difference from it on single points in r²SCAN. The HSE06 value comes from the same code and supercells as its levels, with no dispersion forces. The rev-vdW-DF2 value comes from single points in VASP on r²SCAN's structures and spins, at each charge within 0.5 eV of the lowest in r²SCAN. HSE06's and rev-vdW-DF2's formation energies haven't been checked against measurements. The 4f electrons of Er are held in the core, in the metal too, which may move all these values alike by some tenths of an eV.", "r²SCAN": {"program": "VASP, shifted towards our DFT code", "charge": 0, "energy_eV": -1.12}, "HSE06": {"program": "our DFT code", "charge": 0, "energy_eV": -1.15, "by_charge_with_fermi_level_at_valence_band_top_eV": {"0": -1.15}}, "rev-vdW-DF2": {"program": "VASP, shifted towards our DFT code", "charge": 0, "energy_eV": -1.0}, "agreement": {"on_the_sign": "they agree", "spread_eV": 0.15, "spread_as_percent_of_the_mean_size": 14}}, "explaining_quantities": {"about": "These are for the first supercell, and the charges that came out stable, except those whose energy is only an estimate. Each functional relaxes from the last one's structure, and stops once it's predicted to gain under 8 meV more (16 in r²SCAN, after its first step), so distances may be a few hundredths of an Å off its own minimum, or still the last one's. One k-point can split bonds that should be equal, by as much as 6% for a soft centre in a narrow gap, and so a splitting of that size doesn't show a real distortion. A guest's move off its site may be false too. Orbitals are Kohn–Sham ones at the supercell's one k-point, which misses the band edges, and count from that functional's own valence-band top with no correction for the cell's charge, so they aren't transition levels. The nearest atoms needn't all be bonded.", "host_band_edges_on_r²SCAN's_structure_with_the_mean_potentials_aligned": {"r²SCAN": {"valence_band_top_eV": 0.0, "conduction_band_bottom_eV": 1.92}, "HSE06": {"valence_band_top_eV": -0.27, "conduction_band_bottom_eV": 2.0}}, "host_static_permittivity_in_r²SCAN_principal_values": [10.9, 10.9, 11.0], "r²SCAN": {"moments_and_shares": "within VASP's atomic spheres", "nearest_atoms_of_the_replaced_atom_Å": {"P": [2.54, 2.54, 2.54, 2.54]}, "by_charge": {"0": {"nearest_atoms_Å": {"P": [2.65, 2.65, 2.66, 2.66]}, "guest_off_its_site_Å": 0.02, "largest_move_of_a_host_atom_Å": 0.13, "the_cell's_moment_μB": 0, "highest_filled_orbital": {"eV": -0.38, "percent_on_the_guest": 5}, "lowest_empty_orbital": {"eV": 2.07, "percent_on_the_guest": 22}}}}, "HSE06": {"moments_and_shares": "Hirshfeld's and Voronoi's, in our DFT code", "nearest_atoms_of_the_replaced_atom_Å": {"P": [2.54, 2.54, 2.54, 2.54]}, "by_charge": {"0": {"nearest_atoms_Å": {"P": [2.64, 2.64, 2.64, 2.64]}, "guest_off_its_site_Å": 0.02, "largest_move_of_a_host_atom_Å": 0.12, "the_cell's_moment_μB": 0, "highest_filled_orbital": {"eV": -0.42, "percent_on_the_guest": 1}, "lowest_empty_orbital": {"eV": 2.46, "percent_on_the_guest": 6}}}}, "DD-RSH-CAM": {"moments_and_shares": "Hirshfeld's and Voronoi's, in our DFT code", "nearest_atoms_of_the_replaced_atom_Å": {"P": [2.54, 2.54, 2.54, 2.54]}, "by_charge": {"0": {"nearest_atoms_Å": {"P": [2.64, 2.64, 2.65, 2.65]}, "guest_off_its_site_Å": 0.02, "largest_move_of_a_host_atom_Å": 0.12, "the_cell's_moment_μB": 0, "highest_filled_orbital": {"eV": -0.42, "percent_on_the_guest": 1}, "lowest_empty_orbital": {"eV": 2.58, "percent_on_the_guest": 6}}}}}, "structure": {"host": {"relaxed_in": "r²SCAN", "relaxed_by": "our DFT code", "cell": {"a": 4.016, "c": 5.694}, "sites": [["In", "1a", 0, 0, 0], ["Al", "1c", 0.5, 0.5, 0.5], ["P", "2g", 0, 0.5, 0.2724]], "starting_structure": "a calculated one, made by putting other elements into a structure from the Materials Project or the Crystallography Open Database and relaxing it with the learned potential PET-OMat"}, "defect_in_r²SCAN": {"supercell_vectors_Å": [[-4.016, -8.033, -5.694], [4.016, -8.033, 5.694], [-8.033, 4.016, 5.694]], "the_16_nearest_atoms_from_the_guest_by_charge_Å": {"0": [["P", 0.0, -2.09, 1.63], ["P", 0.01, 2.09, 1.63], ["P", -2.07, -0.01, -1.67], ["P", 2.08, 0.0, -1.66], ["In", 0.01, -4.01, -0.02], ["In", 0.01, 4.01, -0.02], ["In", 4.01, 0.01, 0.0], ["In", -4.02, -0.01, -0.04], ["Al", -2.02, 2.03, 2.87], ["Al", -2.02, -2.03, 2.87], ["Al", 2.02, -2.03, 2.87], ["Al", 2.03, 2.04, 2.87], ["Al", -2.02, 2.01, -2.9], ["Al", -2.02, -2.03, -2.9], ["Al", 2.03, -2.02, -2.9], ["Al", 2.03, 2.02, -2.9]]}}}, "notes": {"on all the methods": ["Charges from +4 to −2 were calculated, in a supercell of 48 atoms whose images lie 10.6 Å apart. There, at one mean-value k-point, away from Γ, VASP relaxed 29 defect structures with PBEsol, and then, with r²SCAN, the best at each charge that the defect held. A relaxation stops, often at its first step in the second functional, once it is predicted to gain under 4 meV more in the first or 8 meV in the second (16 after its first step), and that gain is counted. One that runs out of steps may have up to 50 meV left. The size correction (after Kumagai and Oba) uses a static permittivity of 10.9 to 11.0 by axis. Of the structures in PBEsol, 4 began from random distortions, at a charge of 0. Where PBEsol left other forms near the best there, the lowest few were relaxed in r²SCAN too. Last, one in PBEsol began from the best structure of a nearby charge. That stage found no clearly lower state that is counted.", "The 4f electrons of Er are held in the core, so any band edge, level or trapping that they would bring is left out.", "An electron that might trap itself beside it wasn't sought.", "Only the nearest neighbours are listed, so longer bonds may be left out.", "Every value leaves out spin–orbit coupling, which in r²SCAN narrows the host's gap by 0.05 eV (3%).", "The host was relaxed with its symmetry kept. On a coarser k-mesh that both codes took, VASP's gap with the supercell's PAW files differs from our DFT code's in HSE06 by +0.003 eV (+0.1%), and in DD-RSH-CAM by +0.011 eV (+0.5%).", "DD-RSH-CAM's share of exact exchange comes from the electronic permittivity in r²SCAN, and wasn't made self-consistent. Fitted to the screening in the random-phase approximation on r²SCAN's bands, its inverse range is 1.22 Å⁻¹.", "The search can still miss a lower structure. In 91 settled defects of a random sample, twelve further random starting structures at each charge that they held lowered the least energy at some Fermi level by over 0.1 eV in 11, in r²SCAN's first supercell. The median of those falls was 0.4 eV (17% of the gap), and the largest 1.9 eV. Counting unstable charges too, 27 of 424 states fell by over 0.1 eV. This record's values include no such further random structures.", "To scale any error here, 0.1 eV is 4.4% of this crystal's gap in HSE06. The tests and other runs of ours that the methods' notes cite mostly used earlier builds of the programs."], "on r²SCAN": ["Aligned by the mean electrostatic potential, HSE06's valence-band top lies 0.27 eV below r²SCAN's, and its conduction-band bottom 0.08 eV above r²SCAN's, whose gap is 1.92 eV with the supercell's settings. Unless it is said below, a deep level stays put while those edges move, so its depth changes by that edge's shift.", "With r²SCAN, VASP also relaxed the states that are stable or nearly so in a larger supercell, of 96 atoms whose images lie 13.9 Å apart, and corrected them likewise. That changed their energies by +0.07 eV at 0. The results include those changes, while the structures are the first cell's. Any other charge takes the change of the nearest one that was repeated. Counting from the valence-band top, the first cell alone gave no level in the gap.", "The defect is neutral at every Fermi level, with no level in the gap.", "At a charge of 0, it has 4 P at 2.65 Å, where In had 4 P at 2.54 Å.", "These energies put the crystal 14 meV per atom above its competing phases of other formulas, which is within the functional's error, so it is taken as level with them, which narrows the chemical potentials' range or fixes them.", "With the Fermi level at the valence-band top, the formation energy is 4.12 eV at a charge of +4, 4.25 eV at +3 and 3.34 eV at +2. By these runs those charges are never stable, and in a larger cell the defect may not keep them.", "The chemical potentials rest on energies at 0 K in r²SCAN, by our DFT code, of the elements, the host and any competing phases, each relaxed within its symmetry and searched for lower magnetic states in small cells. Those phases were picked from lists of known and predicted crystals by earlier calculations and learned potentials' estimates, so one may have been missed. Unmeasured cells that seem to be only the host with a little of the guest weren't counted.", "The formation energy depends only on the difference between the two chemical potentials, and other pairs may give the same.", "In our DFT code's runs too the 4f electrons of Er were held in the core, which can put a potential that is counted from the metal some tenths of an eV off."], "on HSE06": ["Our DFT code then relaxed the perfect cell and four of the defect's structures in HSE06, on the same lattice. The perfect cell's atoms hardly moved. The valence-band top and the gap of 2.27 eV are HSE06's by our DFT code for the crystal's own cell, whose atoms were relaxed likewise, but on a k-mesh and with its symmetry kept. That hardly changed the gap.", "At each structure's end our DFT code searched for a lower electronic state, with the net spin free. The atoms were held in that search, so it can miss a state that is lower only once they have moved. For the states that count it found none more than 0.03 eV lower.", "With r²SCAN, VASP also relaxed the states that are stable or nearly so in a larger supercell, of 96 atoms whose images lie 13.9 Å apart, and corrected them likewise. That changed their energies by +0.07 eV at 0. HSE06 wasn't run in that cell, and its energies at those charges are given the same changes. Any other charge takes the change of the nearest one that was repeated.", "The defect is neutral at every Fermi level, with no level found in the gap. No positive state was found to be stable in the gap. No negative state was found to be stable in the gap.", "Counting from the valence-band top, the study from r²SCAN's energies, in the same gap, has no level in the gap.", "At a charge of 0, it has 4 P at 2.64 Å, where In had 4 P at 2.54 Å.", "The defect's own relaxation in HSE06 gained 0.03 eV at +4, 0.02 eV at +3, 0.01 eV at +2 and 0.00 eV at 0."], "on DD-RSH-CAM": ["Our DFT code then relaxed the perfect cell and four of the defect's structures in DD-RSH-CAM, on the same lattice. The perfect cell's atoms moved by up to 0.01 Å, which gained 0.00 eV, and the defect's structures were given the same moves beforehand. The valence-band top and the gap of 2.38 eV are DD-RSH-CAM's by our DFT code for the crystal's own cell, whose atoms were relaxed likewise, but on a k-mesh and with its symmetry kept. That hardly changed the gap. DD-RSH-CAM's share of exact exchange falls from 100% at short range to 12% at long range, which is the inverse of the crystal's electronic permittivity, and is half way between at 0.4 Å.", "At each structure's end our DFT code searched for a lower electronic state, with the net spin free. The atoms were held in that search, so it can miss a state that is lower only once they have moved. For the states that count it found none more than 0.03 eV lower.", "With r²SCAN, VASP also relaxed the states that are stable or nearly so in a larger supercell, of 96 atoms whose images lie 13.9 Å apart, and corrected them likewise. That changed their energies by +0.07 eV at 0. DD-RSH-CAM wasn't run in that cell, and its energies at those charges are given the same changes. Any other charge takes the change of the nearest one that was repeated.", "The defect is neutral at every Fermi level, with no level found in the gap. No positive state was found to be stable in the gap. No negative state was found to be stable in the gap.", "Counting from the valence-band top, the study from r²SCAN's energies, in HSE06's gap of 2.3 eV, has no level in the gap.", "At a charge of 0, it has 4 P at 2.64 Å, where In had 4 P at 2.54 Å.", "The defect's own relaxation in DD-RSH-CAM gained 0.02 eV at +4, 0.02 eV at +3, 0.01 eV at +2 and 0.00 eV at 0."]}, "run_times": ["HSE06 single point, with a search for lower states, in our DFT code (48 atoms): 149 s on 8 vCPUs (AMD EPYC).", "HSE06 relaxation, with a search for lower states, in our DFT code, 5 runs (48 atoms): 114 to 321 s each on 8 vCPUs (AMD EPYC, Intel Xeon).", "HSE06 band edges of the host in our DFT code, 2 runs (4 atoms): 5 to 11 s each on 16 vCPUs (AMD EPYC, Intel Xeon).", "HSE06 relaxation of the host's own cell in our DFT code (4 atoms): 10 s on 8 vCPUs (Intel Xeon).", "DD-RSH-CAM single point, with a search for lower states, in our DFT code (48 atoms): 164 s on 8 vCPUs (AMD EPYC).", "DD-RSH-CAM relaxation, with a search for lower states, in our DFT code, 5 runs (48 atoms): 182 to 436 s each on 8 vCPUs (AMD EPYC, Intel Xeon).", "DD-RSH-CAM band edges of the host in our DFT code, 2 runs (4 atoms): 12 to 14 s each on 16 vCPUs (Intel Xeon).", "DD-RSH-CAM relaxation of the host's own cell in our DFT code (4 atoms): 28 s on 8 vCPUs (Intel Xeon).", "HSE06 single point of a reference in our DFT code, 2 runs (1 to 2 atoms): 21 to 26 s each on 8 vCPUs (AMD EPYC).", "r²SCAN single point, with a search for lower states, in our DFT code, 2 runs (48 atoms): 45 to 84 s each on 8 vCPUs (Intel Xeon).", "r²SCAN single point of a reference in our DFT code, 2 runs (1 to 2 atoms): 5 s each on 8 vCPUs (AMD EPYC)."]}